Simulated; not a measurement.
{"formula": "MgMn2C", "space_group": "P6_3/mmc", "property": "magnetic ground state among collinear orders", "method": {"name": "r²SCAN", "program": "dft", "known_error": "On metals of V to Ni other than oxides and halides in our tests, it told rightly whether a magnet has a net moment or is an antiferromagnet in 82 of 96, made strong magnets' net moments 14% too large on average, and gave moments to 13 of 22 that have no magnetic order. Its competing phases and elements may have used any of our builds. Put on one zero, their energies agreed within 0.13 meV per atom in nine of ten, but about one magnetic run in fifty ended in another state."}, "notes": ["The moments are spins alone, and a site's is that within a sphere whose radius is about 0.4 of its atom's shortest bond.", "Plain r²SCAN's moments in the antiferromagnetic metals that we tested were about right where the measured ones are large, but 1 to 2 μB too high where those are about 2 μB or less. Plain r²SCAN also gives moments, small or large, to many metals that have no magnetic order."], "caution": "Some of these results are doubtful; see the notes after them.", "values": {"magnetic_order": "antiferromagnetic", "kind_of_order_is_decided_in_this_method": true, "net_moment_μB_per_formula_unit": 0.0, "site_moments_μB": {"Mn": [2.6, -2.6], "C": [0.3, -0.3]}, "list_of_orders": [{"order": "the ground state's order (spins opposed in none of the Mn–Mn pairs at 2.69 Å and all at 4.70 Å)", "energy_meV_per_magnetic_atom": -4.9}, {"order": "parallel spins", "energy_meV_per_magnetic_atom": 0}, {"order": "spins opposed in half of the Mn–Mn pairs at 2.69 Å and half at 4.70 Å", "energy_meV_per_magnetic_atom": 67}, {"order": "spins opposed in 1/3 of the Mn–Mn pairs at 2.69 Å and none at 4.70 Å", "energy_meV_per_magnetic_atom": 72}, {"order": "spins opposed in all of the Mn–Mn pairs at 2.69 Å and none at 4.70 Å", "energy_meV_per_magnetic_atom": 130}]}, "structure": {"cell": {"a": 2.945, "c": 13.666}, "sites": [["Mg", "2c", "1/3", "2/3", 0.25], ["Mn", "4f", "1/3", "2/3", 0.5763], ["C", "2a", 0, 0, 0]], "relaxed_in": "r²SCAN", "starting_structure": "a calculated one from the Alexandria database"}, "ground_state": {"method": "r²SCAN", "program": "dft", "energy_above_hull_meV_per_atom": 56}, "notes_on_the_results": {"notes": ["By their coarse meshes of k-points, the list's energies can be several meV off.", "Spins are parallel out to 3.99 Å, and opposed in all of the Mn–Mn pairs at 4.75 Å and in none at 4.96 Å. The spins form (001) layers 2.1 to 4.7 Å apart, two up and two down.", "This is the lowest state found from 16 collinear starts. The list's distances and energies, per Mn, are from rougher runs with fewer k-points, on the structure relaxed from parallel spins. With the two compared states relaxed and with the full k-points, this state lies 7.1 meV per Mn below parallel spins. The list leaves out further states, from +77 up."]}}